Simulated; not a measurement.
{"formula": "NaGaOS", "space_group": "Pmc2_1", "property": "effective masses", "method": {"name": "r²SCAN without spin–orbit coupling or phonons, as the bare bands' conductivity masses, averaged over each edge's carriers at 300 K", "program": "Our DFT code and BoltzTraP2 26.3.1", "known_error": "In our tests against HSE06 with spin–orbit coupling, r²SCAN's mean masses were 8% off for the electrons of 12 semiconductors and 13% off for the holes of nine, which were mostly too light."}, "notes": ["A carrier's mass is the harmonic mean over directions.", "The distance to the next band is the least at one k-point, among the states within 0.1 eV of the edge.", "Coordinates of k are in the reciprocal axes of the conventional cell.", "The remaining notes are on the crystal's structure and ground state.", "The gap in r²SCAN is typically 20 to 30% too narrow, by our tests."], "caution": "Some of these results are doubtful; see the notes after them.", "structure": {"cell": {"a": 3.657, "b": 7.138, "c": 5.587}, "sites": [["Na", "2a", 0, 0.2047, 0], ["Ga", "2b", 0.5, 0.3802, 0.4172], ["O", "2b", 0.5, 0.3993, 0.0852], ["S", "2a", 0, 0.2003, 0.5093]], "relaxed_in": "r²SCAN", "starting_structure": "a calculated one from the Open Quantum Materials Database"}, "values": {"electron_mass_mₑ": 0.31, "electron_masses_by_direction_mₑ": {"along a": 0.23, "along b": 0.37, "along c": 0.38}, "electron_density_of_states_mass_mₑ": 0.31, "effective_density_of_conduction_states_at_300_K_per_cm3": 4.4e+18, "conduction_bottom_at": "Γ", "distance_to_the_next_conduction_band_eV": 1.77, "hole_mass_mₑ": 2.0, "hole_masses_by_direction_mₑ": {"along a": 1.5, "along c": 2.0, "along b": 2.7}, "hole_density_of_states_mass_mₑ": 3.5, "effective_density_of_valence_states_at_300_K_per_cm3": 1.7e+20, "valence_top_at": "near k = (0.5, 0, 0.39)", "distance_to_the_next_valence_band_eV": 0.0}, "ground_state": {"method": "r²SCAN", "program": "our DFT code", "energy_above_hull_meV_per_atom": 0, "magnetic_order": "none"}, "repeats": [{"of": "a calculation of effective masses", "report": ["Carrier masses, on the structure that our DFT code relaxed, by BoltzTraP2 on VASP's bands in r²SCAN without spin–orbit coupling, whose gap is 3.34 eV. They are averaged over the carriers in all of a band edge's valleys at 300 K, with one relaxation time. Below, k is in the reciprocal axes of the conventional cell.", "Electrons, whose edge lies at Γ: 0.23 mₑ along a, 0.37 along b and 0.38 along c, with a harmonic mean of 0.31. Their density-of-states mass, with all bands and valleys, is 0.31 mₑ. At the edge's own wavevector, the next band lies 1.90 eV higher. Among the states within 0.1 eV of the edge, that vertical distance falls to about 1.77 eV.", "Holes, whose edge lies at a point near k = (0.5, 0, 0.39): 1.45 mₑ along a, 2.09 along c and 2.75 along b, with a harmonic mean of 1.96. Their density-of-states mass, with all bands and valleys, is 3.67 mₑ. At the edge's own wavevector, the next band lies 0.15 eV lower. Among the states within 0.1 eV of the edge, that vertical distance falls to zero.", "Each run chooses its own uniform k-mesh, which here has 360 points, so part of any difference from another run may be the mesh's."], "run_times": {"this_calculation": ["BoltzTraP2, band interpolation and Boltzmann transport (8 atoms, 5 bands, 719 irreducible k-points): 32 s on 4 vCPUs (Intel Xeon)."]}}], "notes_on_the_results": {"notes": ["HSE06 puts the valence top at zone-boundary point k = (0, 0.5, 0), so the holes' masses may differ from these."]}, "run_times": {"this_property": ["Our DFT code, r²SCAN single point with band energies, 3 runs (8 atoms, 60 k-points): from 3 s (bands at 1 k-point) to 25 s (bands at 158 k-points) on 4 vCPUs, summing to 41 s.", "Our DFT code, r²SCAN single point with band energies, 4 runs (8 atoms, 60 k-points): from 5 s (bands at 277 k-points) to 14 s (bands at 246 k-points) on 16 vCPUs, summing to 38 s.", "BoltzTraP2, band interpolation and Boltzmann transport (8 atoms, 5 bands, 716 irreducible k-points): 33 s on 4 vCPUs (Intel Xeon).", "Together these used 15 vCPU-minutes."]}}